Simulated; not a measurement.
{"formula": "Ag2SO4", "space_group": "Fddd", "property": "Bader charges", "method": {"name": "r²SCAN, with Bader's analysis of the density", "program": "our DFT code", "known_error": "In our tests on over 100 crystals, our DFT code's and VASP's mean charges of an element differed by 0.01 e in the median, and by about 0.3 e at most, in perchlorates, where our DFT code's match a calculation with all the electrons."}, "notes": ["A Bader charge is not an oxidation state: in a salt it's usually smaller, and in an alloy it also counts how the atoms share the space.", "Our own script averages the atoms' charges, and gives any maximum of the density on a bond between two like atoms of a non-metal or metalloid to those atoms.", "The remaining notes are on the crystal's structure and ground state.", "r²SCAN puts Cu's and Ag's filled d levels too high, so such a compound's gap is typically 0.8 to 1.5 eV too narrow, and can close."], "caution": "The crystal's structure or ground state is in some doubt; see the notes after the results.", "values": {"mean_charges_e": {"Ag": 0.75, "S": 4.03, "O": -1.38}, "mean_basin_volumes_Å3": {"Ag": 18.6, "S": 3.6, "O": 13.8}}, "structure": {"origin_choice": 2, "cell": {"a": 5.574, "b": 10.954, "c": 12.542}, "sites": [["Ag", "16f", 0.125, 0.4263, 0.125], ["S", "8a", 0.125, 0.125, 0.125], ["O", "32h", 0.0267, 0.2955, 0.4436]], "relaxed_in": "r²SCAN", "starting_structure": "a measured one from the Crystallography Open Database"}, "ground_state": {"method": "r²SCAN", "program": "our DFT code", "energy_above_hull_meV_per_atom": 0, "magnetic_order": "none"}, "notes_on_the_results": {"notes": ["The remaining notes are on the crystal's structure and ground state.", "Its cell's b ends 7% longer than in the measured structure from which it began, which is beyond the usual error."]}, "run_times": {"this_property": ["Our DFT code, r²SCAN single point with Bader charges (14 atoms, 240 k-points): 19 s on 4 vCPUs (AMD EPYC)."]}}